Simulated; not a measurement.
{"material": "amorphous As₄₀Ge₁₈Se₄₂", "nominal_atomic_percent": {"As": 40.0, "Ge": 18.0, "Se": 42.0}, "how_its_cells_were_made": "A learned potential (a NEP) cooled 6 melts of about 100 atoms (starting temperature 1200 K) at 0.7 K/ps, under 0.3 GPa, and another, PET-MAD, annealed them. VASP, in r²SCAN+rVV10 without spin, then relaxed each glass's atoms and volume at 0 K. The melts were cooled under a load, which was chosen to bring six trial glasses near their measured densities. So fast a quench leaves more disorder than a real glass has, and the composition may really crystallise or unmix.", "cell": "Number 3 of 6. One cell's values scatter about the glass's.", "atoms_in_the_cell": {"As": 40, "Ge": 18, "Se": 42}, "structure": {"method": "A learned potential's quench, last relaxed in r²SCAN+rVV10 by our DFT code.", "cubic_cell_side_angstrom": 14.258, "positions_angstrom": {"As": [[8.09, 5.68, 1.04], [13.9, 6.69, 8.65], [8.51, 12.69, 11.18], [3.33, 4.96, 10.88], [11.13, 5.99, 10.97], [13.97, 7.2, 6.25], [1.26, 4.89, 8.15], [9.82, 12.55, 4.6], [12.25, 8.84, 3.23], [14.06, 11.18, 10.7], [7.3, 11.5, 9.37], [11.32, 8.4, 10.29], [8.86, 10.04, 2.44], [2.31, 8.97, 4.38], [1.08, 3.94, 10.47], [10.41, 12.01, 2.24], [8.29, 4.3, 13.24], [10.62, 5.65, 1.25], [4.32, 9.54, 11.35], [4.96, 8.18, 13.35], [9.9, 8.03, 3.42], [6.2, 1.51, 13.92], [9.92, 1.74, 2.51], [5.96, 3.72, 12.81], [1.06, 0.82, 2.0], [12.69, 0.56, 5.24], [1.39, 10.29, 12.41], [3.04, 6.93, 5.53], [2.13, 8.52, 10.81], [2.78, 3.63, 13.67], [5.31, 0.39, 11.87], [6.18, 12.36, 11.99], [7.84, 11.1, 4.44], [7.77, 9.33, 10.58], [9.19, 8.09, 9.01], [8.81, 5.85, 10.08], [13.64, 2.62, 6.4], [2.16, 6.61, 12.36], [3.47, 10.83, 5.51], [3.25, 6.26, 8.72]], "Ge": [[10.04, 4.13, 3.11], [6.82, 12.75, 2.95], [4.71, 1.87, 7.91], [5.03, 4.9, 7.64], [13.36, 3.08, 1.09], [5.37, 7.74, 5.6], [12.44, 10.77, 12.53], [6.61, 11.6, 0.02], [0.06, 11.62, 6.56], [13.81, 13.88, 13.33], [12.13, 8.68, 5.71], [13.17, 5.5, 4.72], [3.81, 1.49, 0.19], [0.57, 14.08, 4.22], [8.01, 0.09, 7.98], [3.83, 8.05, 2.71], [1.18, 1.08, 7.23], [8.9, 0.63, 4.5]], "Se": [[9.76, 8.32, 5.83], [0.47, 3.69, 4.56], [0.18, 11.73, 4.17], [12.28, 10.58, 7.13], [13.89, 9.35, 13.79], [3.29, 9.03, 0.62], [13.85, 1.94, 13.16], [6.82, 6.24, 6.77], [7.66, 4.34, 3.01], [4.29, 3.26, 6.03], [1.33, 4.36, 1.09], [6.09, 3.34, 9.14], [10.98, 4.67, 5.25], [13.45, 6.8, 2.72], [3.27, 13.94, 12.98], [2.52, 0.11, 5.57], [8.48, 13.05, 1.09], [4.72, 4.78, 0.3], [12.0, 5.25, 8.81], [9.11, 1.71, 6.63], [5.22, 9.79, 6.8], [11.67, 12.83, 13.42], [5.66, 13.99, 7.63], [1.99, 10.62, 7.45], [8.08, 6.52, 12.29], [3.38, 1.1, 2.5], [11.28, 3.86, 14.08], [13.73, 13.66, 7.72], [12.09, 0.81, 2.78], [8.43, 0.68, 10.26], [2.64, 1.46, 9.1], [4.96, 12.18, 1.63], [6.56, 0.57, 4.0], [3.1, 5.84, 3.39], [0.25, 13.46, 11.09], [0.87, 12.95, 0.85], [7.0, 9.25, 14.14], [10.42, 9.56, 12.21], [6.14, 8.18, 3.37], [8.91, 12.17, 7.64], [5.71, 8.21, 9.91], [14.25, 5.72, 11.77]]}}, "density": {"method": "The volume that VASP's r²SCAN+rVV10 gave after the learned potential's quench.", "known_error": "It was about 4% under the measured density in 32 chalcogenide glasses and films.", "g_per_cm3": 4.37}, "thermal_conductivity": {"method": "Calculated by the harmonic theory of Allen and Feldman, in r²SCAN+rVV10 without spin, by our plane-wave PAW DFT code. That relaxed the cell's atoms again at its volume, to 0.003 eV/Å, and found its force constants by perturbation theory, at 300 eV and Γ. They were interpolated to 4×4×4 wavevectors. The long-ranged forces of the Born charges are left out in this cell, and the levels there are smeared by 0.05 eV. A mode's diffusivity sums its couplings to the others by the heat flux, and we gave that sum's delta function a Gaussian's standard deviation of 0.44 meV, which is four spacings of the lower half of the modes. The modes have Bose–Einstein statistics, and the structure is frozen at every temperature. Anharmonicity, the long free paths of sound waves, any electrons' heat and a film's interfaces are left out.", "known_error": "It usually reads low, and it failed its check on changes. For about 35 chalcogenide glasses and films at room temperature, it gave a median of about 0.75 of the measured value, and 0.6 to 1.15 for eight in ten. Most bulk selenides read about 0.7, as did Ge₂Sb₂Te₅, the best-measured film, while one laboratory's films and two Te-rich glasses mostly read high. It followed the changes among bulk Ge–Ga–Se glasses, but among like tellurides it did worse than assuming none. Other temperatures are unchecked, and many such glasses soften or crystallise below 600 K.", "at_300_k_w_per_m_k": 0.149, "along_x_y_and_z_at_300_k_w_per_m_k": [0.139, 0.163, 0.144], "by_temperature_w_per_m_k": {"100 K": 0.133, "150 K": 0.142, "200 K": 0.146, "250 K": 0.147, "300 K": 0.149, "400 K": 0.15, "500 K": 0.15, "600 K": 0.151}, "notes_on_the_results": {"cautions": ["Its response to a field was very uneven, or off by over 10% by the program's estimate, so it was run again without the field."]}}, "run_times": ["r²SCAN+rVV10 relaxation, perturbation theory with a field and Allen–Feldman sums in our DFT code (100 atoms): 1,049 s on 16 vCPUs (AMD EPYC).", "r²SCAN+rVV10 relaxation, perturbation theory and Allen–Feldman sums in our DFT code (100 atoms): 758 s on 16 vCPUs (AMD EPYC)."]}